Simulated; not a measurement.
{"formula": "La3Pd3Ga", "space_group": "C2/m", "property": "plasma frequency and Fermi velocity", "method": {"name": "r²SCAN", "program": "The DFT code and BoltzTraP2 26.3.1", "known_error": "In our tests on 28 metals, its plasma frequencies missed the measured ones by 13% in the median and were mostly too high, most of all in the magnets Fe and FeSn, at 1.7 and 2.6 times the measured."}, "notes": ["BoltzTraP2 interpolated the bands from 4591 irreducible k-points. The sums over the Fermi surface are at 300 K, without spin–orbit coupling. The plasma frequency is Drude's, unscreened. All electrons are taken to have one mean free path λ, which isn't calculated. Correlations that make electrons heavier are left out."], "structure": {"cell": {"a": 11.56, "b": 4.18, "c": 15.062, "beta": 110.26}, "sites": [["La", "4i", 0.0282, 0, 0.3851], ["La", "4i", 0.1004, 0, 0.924], ["La", "4i", 0.2358, 0, 0.2298], ["Pd", "4i", 0.3654, 0, 0.4569], ["Pd", "4i", 0.3759, 0, 0.925], ["Pd", "4i", 0.4665, 0, 0.7641], ["Ga", "4i", 0.2582, 0, 0.5973]], "relaxed_in": "r²SCAN", "starting_structure": "a calculated one from the Alexandria database"}, "values": {"plasma_frequency_eV": 2.72, "rms_fermi_velocity_1e5_m_per_s": 2.91, "resistivity_times_mean_free_path_1e-16_ohm_m2": 21.0, "lowest_plasma_frequency_eV": 2.24, "highest_plasma_frequency_eV": 3.16, "resistivity_times_mean_free_path_along_best_axis_1e-16_ohm_m2": 16.0, "resistivity_times_mean_free_path_along_worst_axis_1e-16_ohm_m2": 29.7}, "ground_state": {"method": "r²SCAN", "program": "dft", "energy_above_hull_meV_per_atom": 46, "magnetic_order": "none"}, "notes_on_the_results": {"notes": ["The plasma frequency is 3.16 eV along b, 2.70 at 2° from the normal to the ab plane and 2.24 at 2° from a, with a root mean square of 2.72. On their own k-mesh, these sums have 0.82 states per eV and atom at the Fermi level.", "The resistivity times λ is 16.0 × 10⁻¹⁶ Ω m² along b, 21.4 at 3° from the normal to the ab plane and 29.7 at 3° from a, with a harmonic mean of 21.0."]}, "run_times": {"this_property": ["r²SCAN single point with band energies, 15 runs (14 atoms, 144 k-points): from 19 s (bands at 64 k-points) to 2.5 min (bands at 765 k-points) on 16 vCPUs, summing to 16 min.", "BoltzTraP2, band interpolation and Boltzmann transport, 4 runs (14 atoms): from 2 s (9 bands, 64 irreducible k-points) to 12 s (11 bands, 1,573 irreducible k-points) on 4 vCPUs (Intel Xeon), summing to 21 s.", "BoltzTraP2, band interpolation and Boltzmann transport (14 atoms, 11 bands, 4,591 irreducible k-points): 46 s on 32 vCPUs (AMD EPYC).", "Together these used 4.7 vCPU-hours."]}}